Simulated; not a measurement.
{"formula": "Zr2Ni9In", "space_group": "P4/mmm", "property": "Bader charges", "method": {"name": "r²SCAN, with Bader's analysis of the density", "program": "our DFT code", "known_error": "In our tests on over 100 crystals, our DFT code's and VASP's mean charges of an element differed by 0.01 e in the median, and by about 0.3 e at most, in perchlorates, where our DFT code's match a calculation with all the electrons."}, "notes": ["Sites are numbered by element in the order of the structure's list, and are given only where an element's atoms differ by 0.05 e or more.", "A Bader charge is not an oxidation state: in a salt it's usually smaller, and in an alloy it also counts how the atoms share the space.", "Our own script averages the atoms' charges, and gives any maximum of the density on a bond between two like atoms of a non-metal or metalloid to those atoms.", "Electrons between the atoms, as in an electride, count as an atom's unless the density has a maximum there."], "caution": "The crystal's structure or ground state is in some doubt; see the notes after the results.", "structure": {"cell": {"a": 3.713, "c": 11.081}, "sites": [["Zr", "2g", 0, 0, 0.3308], ["Ni", "1c", 0.5, 0.5, 0], ["Ni", "2e", 0, 0.5, 0.5], ["Ni", "2h", 0.5, 0.5, 0.3325], ["Ni", "4i", 0, 0.5, 0.1664], ["In", "1a", 0, 0, 0]], "relaxed_in": "r²SCAN", "starting_structure": "a calculated one from the Alexandria database"}, "values": {"mean_charges_e": {"Zr": 1.57, "Ni": -0.41, "In": 0.54}, "charges_of_unlike_sites_e": {"Ni1": -0.19, "Ni2": -0.51, "Ni3": -0.51, "Ni4": -0.36}, "mean_basin_volumes_Å3": {"Zr": 12.0, "Ni": 12.7, "In": 14.1}}, "ground_state": {"method": "r²SCAN", "program": "our DFT code", "energy_above_hull_meV_per_atom": 42, "magnetic_order": "ferromagnetic", "kind_of_order_is_decided_in_this_method": false}, "notes_on_the_results": {"notes": ["The remaining notes are on the crystal's structure and ground state.", "The magnetic order is undecided, since the lowest states are too close to rank with confidence. DFT often gives a metal weak moments that the real one lacks, so this one's may not be real."]}, "run_times": {"this_property": ["Our DFT code, r²SCAN single point with Bader charges (12 atoms, 588 k-points, spin-polarised): 50 s on 16 vCPUs (AMD EPYC)."]}}